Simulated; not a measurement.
{"material": "amorphous SiO₂/largely crystalline HfO₂ with an oxide layer of Rb", "family": "dipole layers between amorphous silica and largely crystalline hafnia", "design": {"dopant": "Rb", "codopant": null, "share": 50}, "added_cations_1e14_per_cm2": {"Rb": 7.26}, "method": "Learned potentials made this structure. NEP89 quenched the two films, and PET-MAD relaxed them, and then, with every mass set to 25 u, melted the middle of the stack at 5000 K, held it at 3200 K for 4.5 ps, cooled it to 1400 K in 9 ps and then to 100 K, and relaxed it. r²SCAN at 500 eV (PAW, Γ point, dipole correction) then relaxed it for up to 12 steps, towards 0.12 eV/Å. Atoms tagged 0 stayed where the potentials put them, and those tagged 2 moved as one body. The undoped stacks' and crystalline oxides' values were calculated beforehand in the DFT code, with the same PAW files. A threshold shift is the vacuum step of a blank, which is the same stack with a layer of HfO₂, less this stack's.", "check_against_measurements": "This method missed its check: for six elements, differences between mean shifts were 0.32 V off, where 0.25 was allowed and predicting no change gives 0.44. That supports a large change's direction, and not its size. The other quantities are unchecked. No measured shift was compared for Rb.", "limits": "There is no silicon channel, gate metal or fixed charge, and the layer was put at the interface by hand. The potentials have no explicit long-range electrostatics. PET-MAD's energies favour large dipoles more than r²SCAN's do, so it probably exaggerates differences between layers. The slab's free faces can set its gap. The melt's height is fixed by an assumed volume for each oxide, which the added thickness mostly repeats.", "note": "This is one small glass. Its step scatters from glass to glass by 0.6 to 1.2 V, depending on the layer, so only the mean of many is a prediction. A state's shares are as the DFT code divides it among the atoms, and another division would give other shares.", "zero_of_the_shifts": "The blank only adds HfO₂ to HfO₂, which should shift nothing, yet its vacuum step lies 0.26 ± 0.05 V from that of the stack with no layer, for an unknown cause. So the zero of these shifts is unsure by about that much, and those from the blank were mostly more negative than the measured ones.", "threshold_shift_of_all_cells_V": {"mean": -2.166, "standard_error": 0.126, "cells": 112, "mean_from_the_stack_with_no_layer": -1.906}, "r2SCAN": {"vacuum_step_hafnia_less_silica_eV": -0.257, "slab_gap_eV": 3.686, "highest_filled_state_shares": {"O": 0.93, "Si": 0.05, "Hf": 0.0, "Rb": 0.02}, "lowest_empty_state_shares": {"O": 0.43, "Si": 0.05, "Hf": 0.02, "Rb": 0.49}, "threshold_shift_V": -1.67, "largest_force_left_eV_per_angstrom": 0.112, "dopants": {"Rb": {"effective_coordination_number": 4.94, "oxygen_bond_angstrom": 2.832, "share_of_its_oxygens_on_Si": 0.39, "share_of_its_oxygens_on_Hf": 0.68}}, "Si_O_Si_bridges": 46, "oxygens_on_one_Si": 4, "O_O_bonds": 0}, "structure_from_the_learned_potentials": {"cell_angstrom": [10.5, 10.5, 29.0], "elements": "O O O O Si O O Si Si Si O O Si O O O O Si Si O O O O O Si Si O Si O O O O O Si Si Si O Si Si Si Si O O O O O O Si O O O O O O O O O O Si Si Si O O Si O O Si O O O Si O O O O O Hf O O Hf O O O O Hf O O O O O O O Hf O Hf O Hf O O Hf O O Hf Hf Hf Hf O Hf Hf O O Hf O O Hf O O O O O O Hf Hf O Hf O O O O O Hf Hf Hf O O Hf O Hf O O Hf O O O O Rb Rb Rb O Rb Rb Rb O O Rb Rb", "tags": "101101000001100010010001011001010111111110001101100101011110111010010001211112222122122111112211122211121112211212122121211121121212222212211222111111111111", "positions_angstrom": [[3.706, 10.023, 11.703], [8.428, 9.501, 7.195], [1.223, 2.367, 9.414], [1.113, 6.081, 12.521], [6.46, 1.243, 5.718], [8.457, 7.878, 11.96], [7.334, 5.438, 5.435], [0.918, 10.482, 6.232], [5.293, 10.36, 7.963], [8.407, 6.592, 5.894], [3.147, 2.494, 5.801], [9.366, 4.636, 12.633], [7.191, 7.988, 11.064], [2.041, 4.934, 5.771], [6.105, 4.55, 7.685], [6.341, 0.931, 7.311], [5.091, 10.408, 9.541], [0.314, 2.493, 8.045], [7.405, 8.448, 7.89], [1.975, 6.933, 10.191], [0.814, 1.424, 6.955], [8.409, 8.034, 5.063], [5.873, 8.886, 7.502], [4.533, 5.331, 9.766], [0.693, 5.272, 6.639], [5.183, 10.328, 11.136], [8.51, 2.471, 14.113], [3.574, 0.929, 5.846], [9.287, 2.164, 8.438], [5.465, 2.917, 9.654], [3.861, 0.274, 7.322], [5.532, 1.313, 11.747], [2.281, 0.068, 5.334], [0.392, 9.351, 8.96], [2.152, 7.13, 11.773], [0.194, 4.919, 11.778], [4.865, 4.607, 12.33], [0.659, 6.543, 9.352], [8.993, 1.255, 9.728], [8.086, 3.717, 13.184], [2.141, 9.968, 11.379], [7.872, 6.982, 7.386], [10.147, 10.115, 5.284], [5.003, 0.852, 5.048], [6.23, 9.251, 11.662], [10.282, 7.889, 9.246], [0.218, 3.897, 7.304], [6.423, 2.34, 10.831], [1.708, 9.712, 9.856], [9.927, 5.966, 5.868], [1.153, 6.205, 7.867], [6.191, 6.702, 11.187], [7.592, 0.254, 5.058], [1.682, 8.649, 12.267], [3.555, 4.084, 7.812], [7.445, 1.27, 10.098], [3.72, 6.895, 11.995], [7.298, 3.285, 11.788], [0.84, 2.185, 10.996], [6.264, 4.364, 6.053], [4.847, 5.785, 11.311], [9.717, 10.344, 9.463], [10.416, 5.374, 10.228], [4.898, 4.13, 8.725], [9.748, 1.882, 11.041], [6.743, 2.852, 5.603], [3.355, 4.049, 6.186], [1.118, 3.562, 11.789], [0.94, 9.397, 7.436], [4.732, 4.597, 5.498], [8.635, 9.6, 5.585], [7.437, 8.425, 9.497], [4.562, 9.582, 22.136], [0.23, 7.748, 16.57], [7.794, 8.953, 15.076], [0.391, 5.737, 18.676], [9.366, 4.3, 18.442], [7.331, 0.836, 23.896], [2.033, 9.581, 21.93], [0.791, 2.583, 23.518], [7.331, 7.839, 23.908], [5.568, 3.8, 16.565], [7.331, 4.332, 23.902], [4.888, 4.337, 23.945], [7.48, 3.154, 15.953], [4.887, 7.831, 23.947], [4.566, 2.585, 22.131], [8.518, 0.846, 20.37], [0.196, 3.12, 19.259], [8.609, 7.805, 20.307], [8.385, 6.197, 18.204], [6.982, 1.17, 16.022], [6.036, 2.583, 23.525], [9.809, 9.582, 22.139], [4.588, 7.756, 18.461], [5.485, 8.57, 16.833], [7.065, 2.274, 19.758], [4.889, 0.835, 23.947], [7.282, 6.092, 21.947], [6.034, 9.582, 23.528], [3.214, 6.175, 18.045], [3.369, 7.745, 20.282], [2.002, 2.446, 19.635], [0.786, 6.083, 23.521], [4.457, 4.273, 18.172], [2.179, 9.687, 19.743], [1.188, 0.65, 18.939], [3.448, 7.833, 22.416], [6.03, 6.084, 23.528], [6.124, 8.152, 19.715], [8.149, 4.382, 20.208], [8.695, 7.835, 22.43], [5.316, 3.073, 19.43], [7.281, 9.584, 21.943], [7.225, 6.294, 19.844], [4.565, 6.085, 22.128], [10.143, 4.337, 23.949], [5.607, 5.865, 18.785], [2.084, 7.836, 23.894], [2.954, 4.408, 20.202], [9.811, 6.087, 22.135], [2.034, 6.204, 19.753], [7.568, 9.629, 19.839], [2.812, 3.081, 17.89], [3.451, 4.334, 22.413], [3.274, 0.862, 20.342], [7.211, 4.528, 14.286], [2.038, 2.586, 21.93], [6.401, 0.467, 18.968], [2.084, 4.33, 23.887], [7.103, 9.739, 16.584], [3.453, 0.833, 22.413], [8.699, 4.335, 22.428], [10.144, 0.835, 23.948], [9.814, 2.587, 22.135], [0.789, 9.581, 23.52], [0.87, 8.091, 19.581], [8.701, 0.834, 22.425], [2.084, 0.831, 23.884], [7.888, 2.83, 18.069], [9.912, 7.623, 18.259], [2.035, 6.09, 21.934], [10.142, 7.831, 23.952], [7.286, 2.589, 21.941], [8.523, 9.276, 18.024], [2.391, 8.796, 15.578], [1.373, 5.095, 16.064], [5.902, 6.957, 14.202], [1.556, 0.941, 11.79], [8.496, 10.462, 13.005], [10.07, 1.091, 17.012], [4.474, 2.772, 13.952], [3.224, 9.21, 18.138], [9.305, 4.015, 16.449], [4.379, 0.982, 17.324], [9.295, 6.904, 14.353]]}, "structure_after_r2SCAN": {"cell_angstrom": [10.5, 10.5, 29.0], "elements": "O O O O Si O O Si Si Si O O Si O O O O Si Si O O O O O Si Si O Si O O O O O Si Si Si O Si Si Si Si O O O O O O Si O O O O O O O O O O Si Si Si O O Si O O Si O O O Si O O O O O Hf O O Hf O O O O Hf O O O O O O O Hf O Hf O Hf O O Hf O O Hf Hf Hf Hf O Hf Hf O O Hf O O Hf O O O O O O Hf Hf O Hf O O O O O Hf Hf Hf O O Hf O Hf O O Hf O O O O Rb Rb Rb O Rb Rb Rb O O Rb Rb", "tags": "101101000001100010010001011001010111111110001101100101011110111010010001211112222122122111112211122211121112211212122121211121121212222212211222111111111111", "positions_angstrom": [[3.767, 10.013, 11.712], [8.428, 9.501, 7.195], [1.249, 2.358, 9.392], [1.212, 6.056, 12.493], [6.46, 1.243, 5.718], [8.54, 7.852, 11.905], [7.334, 5.438, 5.435], [0.918, 10.482, 6.232], [5.293, 10.36, 7.963], [8.407, 6.592, 5.894], [3.147, 2.494, 5.801], [9.44, 4.644, 12.533], [7.243, 7.976, 11.057], [2.041, 4.934, 5.771], [6.105, 4.55, 7.685], [6.341, 0.931, 7.311], [5.107, 10.403, 9.541], [0.314, 2.493, 8.045], [7.405, 8.448, 7.89], [2.066, 6.931, 10.168], [0.814, 1.424, 6.955], [8.409, 8.034, 5.063], [5.873, 8.886, 7.502], [4.566, 5.338, 9.759], [0.693, 5.272, 6.639], [5.244, 10.325, 11.138], [8.584, 2.487, 13.952], [3.574, 0.929, 5.846], [9.287, 2.164, 8.438], [5.463, 2.89, 9.613], [3.861, 0.274, 7.322], [5.579, 1.32, 11.723], [2.281, 0.068, 5.334], [0.435, 9.357, 8.974], [2.232, 7.122, 11.753], [0.295, 4.903, 11.743], [4.884, 4.574, 12.291], [0.726, 6.551, 9.361], [9.02, 1.253, 9.728], [8.152, 3.736, 13.043], [2.207, 9.957, 11.359], [7.872, 6.982, 7.386], [10.147, 10.115, 5.284], [5.003, 0.852, 5.048], [6.295, 9.249, 11.657], [10.346, 7.896, 9.295], [0.218, 3.897, 7.304], [6.449, 2.34, 10.781], [1.776, 9.72, 9.832], [9.927, 5.966, 5.868], [1.153, 6.205, 7.867], [6.245, 6.691, 11.181], [7.592, 0.254, 5.058], [1.737, 8.635, 12.231], [3.555, 4.084, 7.812], [7.471, 1.244, 10.08], [3.794, 6.896, 12.001], [7.345, 3.341, 11.65], [0.888, 2.17, 10.978], [6.264, 4.364, 6.053], [4.902, 5.778, 11.307], [9.757, 10.347, 9.468], [10.52, 5.348, 10.198], [4.898, 4.13, 8.725], [9.791, 1.894, 11.024], [6.743, 2.852, 5.603], [3.355, 4.049, 6.186], [1.205, 3.538, 11.771], [0.94, 9.397, 7.436], [4.732, 4.597, 5.498], [8.635, 9.6, 5.585], [7.454, 8.429, 9.489], [4.727, 9.777, 21.898], [0.396, 7.934, 16.343], [7.903, 9.01, 14.912], [0.536, 5.922, 18.449], [9.515, 4.479, 18.191], [7.496, 1.03, 23.658], [2.198, 9.775, 21.692], [0.956, 2.777, 23.28], [7.495, 8.033, 23.669], [5.704, 3.948, 16.388], [7.495, 4.526, 23.664], [5.052, 4.531, 23.706], [7.587, 3.245, 15.79], [5.052, 8.025, 23.709], [4.731, 2.779, 21.893], [8.696, 1.031, 20.131], [0.359, 3.308, 18.983], [8.784, 7.991, 20.064], [8.532, 6.385, 17.948], [7.037, 1.273, 15.828], [6.201, 2.778, 23.287], [9.974, 9.776, 21.901], [4.732, 7.922, 18.27], [5.588, 8.698, 16.601], [7.229, 2.451, 19.548], [5.054, 1.029, 23.709], [7.447, 6.286, 21.709], [6.199, 9.777, 23.29], [3.357, 6.358, 17.812], [3.531, 7.927, 20.049], [2.151, 2.63, 19.411], [0.95, 6.278, 23.283], [4.603, 4.45, 18.002], [2.327, 9.884, 19.51], [1.333, 0.841, 18.708], [3.613, 8.027, 22.178], [6.195, 6.278, 23.29], [6.302, 8.338, 19.47], [8.318, 4.566, 19.954], [8.86, 8.029, 22.191], [5.488, 3.258, 19.234], [7.445, 9.779, 21.705], [7.395, 6.484, 19.604], [4.73, 6.279, 21.89], [10.308, 4.531, 23.711], [5.764, 6.049, 18.568], [2.249, 8.03, 23.656], [3.126, 4.602, 19.954], [9.976, 6.281, 21.897], [2.177, 6.399, 19.522], [7.745, 9.819, 19.612], [2.973, 3.254, 17.662], [3.616, 4.528, 22.175], [3.435, 1.053, 20.095], [7.287, 4.573, 14.12], [2.202, 2.78, 21.692], [6.558, 0.648, 18.764], [2.249, 4.524, 23.649], [7.211, 9.845, 16.388], [3.618, 1.028, 22.175], [8.864, 4.529, 22.19], [10.309, 1.029, 23.709], [9.978, 2.781, 21.897], [0.954, 9.775, 23.282], [1.035, 8.272, 19.35], [8.866, 1.028, 22.187], [2.249, 1.025, 23.646], [8.058, 2.968, 17.843], [10.075, 7.799, 18.031], [2.2, 6.284, 21.696], [10.307, 8.025, 23.713], [7.451, 2.783, 21.703], [8.678, 9.447, 17.785], [2.645, 8.811, 15.382], [1.564, 5.16, 15.882], [5.981, 6.952, 14.242], [1.6, 0.922, 11.767], [8.75, 10.418, 12.909], [10.227, 1.237, 16.762], [4.547, 2.765, 13.953], [3.376, 9.39, 17.916], [9.43, 4.182, 16.2], [4.521, 1.148, 17.172], [9.341, 6.852, 14.345]]}, "run_times": ["melt and quench of 2 cells with the learned potential PET-MAD, 64 runs (156 atoms): 2,021 to 5,232 s each on 4 vCPUs (AMD EPYC, Intel Xeon).", "r²SCAN relaxation, 121 runs (156 atoms): 140 to 1,164 s each on 16 vCPUs (AMD EPYC, Intel Xeon).", "HSE06 single point, 4 runs (156 atoms): 389 to 1,005 s each on 16 vCPUs (AMD EPYC, Intel Xeon)."]}